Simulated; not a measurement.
{"subject": "A step of wet etching: the Si–C bond of SiF₃–C₆H₅, attacked in water by water, with 3 further water molecules", "context": "The cluster is a free molecule that stands for one site of a low-k film, as made or after a plasma, with no lattice to hold it. The etchant is met in rinses and every aqueous bath. Clusters and etchants are crossed systematically, so this needn't be a workable etch, and one step's rate isn't a film's etch rate.", "cluster_smiles": "F[Si:1](F)(F)[c:2]1ccccc1", "etchant_smiles": "[OH2:3]", "numbered_atoms": "1 is the centre, 2 leaves it, and 3 or an atom like it attacks. Protons on N, O, S and halogens are free to move, so the names are of the starting forms.", "total_charge": 0, "method": {"search": "A learned potential (OrbMol-v2), with a correction for the solvent that we fitted to DFT, searched at random for the complexes, intermediates and saddles, with protons passing directly or by way of the other molecules. It kept only paths on which the named etchant breaks the named bond, though a water may bind the centre too, and which leave the cluster's other bonds whole. So an attack by another of the molecules, on another bond or on a capping group may be faster. Most of that search ran on a quicker network that we taught to copy the potential, which then refined the lowest. All structures are closed shells, so no path by way of radicals, or of the solid's own electrons and holes, was searched.", "structures_and_vibrations": "B3LYP-D4 in PySCF, in a C-PCM continuum of water with SMD's radii (but at least 2 Å for metals), then converged the lowest candidates, followed each saddle downhill to both its ends by relaxations in short steps, and gave the vibrations, by differences of its forces. Its basis is def2-SVP on H to F, and def2-TZVP on heavier atoms without the main groups' f functions, with diffuse functions on N, chalcogens and halogens. Every structure, vibration and energy here is from DFT or beyond. ", "energies": "Final energies are single points by PySCF, in the def2-TZVPD basis with density fitting, in SMD's continuum of water at 25 °C, with SMD18's radii for Br and I and at least 2 Å for each metal. Elements past Kr have def2's scalar-relativistic core potentials, and there is no other relativity, no spin–orbit coupling and no counterpoise correction. The second continuum is C-PCM, with 1.2 times the van der Waals radii (1.32 Å for H, and at least 2.4 Å for metals) and no surface tensions. The values in a vacuum are on the same structures. There most ions with two or more negative charges don't bind their last electrons, which only the basis holds in. CCSD(T) is a composite estimate of its basis limit in a vacuum, with ωB97M-V's solvation energy added: Hartree–Fock in quadruple zeta, MP2's correlation extrapolated from triple and quadruple zeta (both by PySCF), and Psi4's DLPNO-CCSD(T) less its local MP2 in triple zeta, with its normal cut-offs, but for a tight one on pairs and looser ones on triples. The bases are jun-cc-pV(n+d)Z for H, B to F and Al to Cl, cc-pwCVnZ for the d block, and aug-cc-pwCVnZ less its highest diffuse shell for the heavier p block, with core potentials from Cu on. The d block's outer cores and the heavier p block's d shells are correlated, and other cores are frozen. On 14 small reactions of ours, the local approximation was 0.014 eV (0.6% of their mean size) from canonical CCSD(T) on average, and at most 0.04 eV (3%), and bound every complex a little too weakly.", "charges_and_bond_orders": "Charges, Wiberg's bond orders (both in intrinsic atomic orbitals) and frontier levels are ωB97M-V's in SMD. Atoms are numbered by their lines in that point's own structure, and angles are in degrees.", "free_energies": "A free energy adds to each method's energy the zero-point and thermal terms of a rigid rotor and harmonic oscillator, with Grimme's free-rotor entropy for soft modes, at 1 mol/L. Each state is the lowest arrangement that was found for it, with no symmetry number or entropy of conformers, so values are for one bond. Changes of conformer and of hydrogen bonds, the moves of protons away from an intermediate's centre or within the reactants' and products' complexes, and a metal's uptake of water are all taken to be fast.", "barriers_and_rates": "The barrier is the largest rise in free energy along the path, from the separate reactants, their complex, or any intermediate that is reached before that rise's top. B3LYP-D4, with estimated thermal terms, judges which minima off the path are so reached. But where such a minimum seemed deep enough to raise the barrier, and its way in lay within about 30 kJ/mol of that top, ωB97M-V at 25 °C settles it for all methods. Every method's barrier is along the path that is lowest by ωB97M-V, which needn't be its own lowest. Rates are Eyring's, with no tunnelling or recrossing. The continuum is that of pure water at 25 °C at every temperature, which is a rough stand-in for a hot or concentrated bath, and its own entropy is counted in the energy. Bringing molecules together costs a gas's entropy here, so a barrier from the separate reactants probably grows too fast with temperature, by roughly 15 kJ/mol in 100 K, and these rates give no reliable activation energy."}, "known_errors": "These calculations missed their check against measurements, in every method. On 31 measured rates of molecules in water, ωB97M-V's barriers are 13 kJ/mol (17%) off on average, which is over a hundredfold in rate. It orders 49 of 53 clearly different pairs of molecules' rates rightly, but its differences are about as far off as the measured ones are large. Against 19 etch rates of Si, Ge and their compounds, each taken as one site's barrier, it's 27 kJ/mol (30%) off, and orders only 16 of 21 clear pairs rightly, so it doesn't predict selectivities. Its 22 activation energies are 30 kJ/mol (51%) too low on average. No molecule tested an oxidation, fluoride's attack on Si, or any bond of Si or Ge but Si–O, and nothing tested HfO₂, ZrO₂, a low-k film or any III–V compound but AlN. In our own tests, three new searches in place of the one, with an earlier and less thorough way of following them up, moved 102 barriers by 4 kJ/mol (6%) on average, 13 of them by over 10, and by at most 26. Converging and vibrating the structures again in a triple-zeta basis on every atom moved 21 smaller cases' barriers by 1.2 kJ/mol (1.4%) on average, and by at most 4. The forces leave out the grid's response. Adding it, on a finer grid, moved 34 structures' free energies by 0.3 kJ/mol on average (0.4% of a typical barrier), and by at most 3.", "separate_reactants": {"about": "The zero of every level is the cluster alone at 1 mol/L, and the etchant together with its waters at 13.8 mol/L, which is pure water's 55.3 shared among such clusters, each in the continuum.", "cluster": {"centre": "Si2", "centre's_charge": 2.03, "centre's_neighbours": [{"atoms": "Si2–C5", "group": "C(C)(C), which leaves", "length_ang": 1.817, "bond_order": 0.8, "charge": -0.51}, {"atoms": "Si2–F1", "group": "F", "length_ang": 1.599, "bond_order": 0.66, "charge": -0.57, "hydrogen_bonds_accepted": 0, "angle_from_the_leaving_atom": 114}, {"atoms": "Si2–F3", "group": "F", "length_ang": 1.595, "bond_order": 0.66, "charge": -0.57, "hydrogen_bonds_accepted": 0, "angle_from_the_leaving_atom": 113}, {"atoms": "Si2–F4", "group": "F", "length_ang": 1.596, "bond_order": 0.66, "charge": -0.57, "hydrogen_bonds_accepted": 0, "angle_from_the_leaving_atom": 113}], "highest_filled_eV": -9.658, "lowest_empty_eV": 0.837, "imaginary_modes_counted_as_real_per_cm": ["10i"]}, "etchant_with_its_waters": {"molecules": "4 H₂O", "highest_filled_eV": -11.552}}, "mechanism": "associative: the centre takes a new group, and the bond breaks afterwards", "lowest_path_found": [{"point": "the reactants' complex", "molecules": "SiC₆H₅F₃ + 4 H₂O", "free_energy_at_25_C_kJ_per_mol": {"ωB97M-V": 20.2, "PBE0-D3(BJ)": 23.0, "r²SCAN-D4": 18.8, "LC-ωPBE-D3(BJ)": 22.3, "ωB97M-V in C-PCM": 26.2}, "energy_without_thermal_terms_by_ωB97M-V_kJ_per_mol": -27.1, "centre": "Si2", "centre's_charge": 2.01, "centre's_neighbours": [{"atoms": "Si2–C5", "group": "C(C)(C), which leaves", "length_ang": 1.821, "bond_order": 0.79, "charge": -0.49}, {"atoms": "Si2–F1", "group": "F", "length_ang": 1.595, "bond_order": 0.66, "charge": -0.57, "hydrogen_bonds_accepted": 0, "angle_from_the_leaving_atom": 115}, {"atoms": "Si2–F3", "group": "F", "length_ang": 1.593, "bond_order": 0.66, "charge": -0.57, "hydrogen_bonds_accepted": 0, "angle_from_the_leaving_atom": 115}, {"atoms": "Si2–F4", "group": "F", "length_ang": 1.607, "bond_order": 0.64, "charge": -0.58, "hydrogen_bonds_accepted": 0, "angle_from_the_leaving_atom": 111}]}, {"point": "saddle 1", "what": "Between the two ends of its descents, Si2–O13 forms.", "unstable_mode_per_cm": "138i", "that_mode_mostly_changes": ["Si2–O13"], "free_energy_at_25_C_kJ_per_mol": {"ωB97M-V": 27.5, "PBE0-D3(BJ)": 30.8, "r²SCAN-D4": 26.5, "LC-ωPBE-D3(BJ)": 28.4, "ωB97M-V in C-PCM": 34.7}, "energy_without_thermal_terms_by_ωB97M-V_kJ_per_mol": -26.9, "centre": "Si2", "centre's_charge": 1.96, "centre's_neighbours": [{"atoms": "Si2–C5", "group": "C(C)(C), which leaves", "length_ang": 1.84, "bond_order": 0.77, "charge": -0.46}, {"atoms": "Si2–F1", "group": "F", "length_ang": 1.609, "bond_order": 0.64, "charge": -0.58, "hydrogen_bonds_accepted": 0, "angle_from_the_leaving_atom": 120}, {"atoms": "Si2–F3", "group": "F", "length_ang": 1.643, "bond_order": 0.59, "charge": -0.61, "hydrogen_bonds_accepted": 0, "angle_from_the_leaving_atom": 102}, {"atoms": "Si2–F4", "group": "F", "length_ang": 1.61, "bond_order": 0.64, "charge": -0.58, "hydrogen_bonds_accepted": 0, "angle_from_the_leaving_atom": 119}, {"atoms": "Si2–O13", "group": "OH₂", "length_ang": 2.232, "bond_order": 0.23, "charge": -0.71, "hydrogen_bonds_accepted": 1, "angle_from_the_leaving_atom": 84}], "other_imaginary_modes_counted_as_real_per_cm": ["26i"]}, {"point": "intermediate 1", "what": "an adduct", "molecules": "SiC₆H₇OF₃ + 3 H₂O", "free_energy_at_25_C_kJ_per_mol": {"ωB97M-V": 17.5, "PBE0-D3(BJ)": 19.0, "r²SCAN-D4": 15.0, "LC-ωPBE-D3(BJ)": 14.5, "ωB97M-V in C-PCM": 25.5}, "energy_without_thermal_terms_by_ωB97M-V_kJ_per_mol": -38.8, "centre": "Si2", "centre's_charge": 1.95, "centre's_neighbours": [{"atoms": "Si2–C5", "group": "C(C)(C), which leaves", "length_ang": 1.855, "bond_order": 0.73, "charge": -0.45}, {"atoms": "Si2–F1", "group": "F", "length_ang": 1.631, "bond_order": 0.61, "charge": -0.59, "hydrogen_bonds_accepted": 0, "angle_from_the_leaving_atom": 118}, {"atoms": "Si2–F3", "group": "F", "length_ang": 1.631, "bond_order": 0.61, "charge": -0.59, "hydrogen_bonds_accepted": 0, "angle_from_the_leaving_atom": 118}, {"atoms": "Si2–F4", "group": "F", "length_ang": 1.679, "bond_order": 0.55, "charge": -0.63, "hydrogen_bonds_accepted": 0, "angle_from_the_leaving_atom": 98}, {"atoms": "Si2–O14", "group": "OH₂", "length_ang": 1.915, "bond_order": 0.39, "charge": -0.73, "hydrogen_bonds_accepted": 0, "angle_from_the_leaving_atom": 93}]}, {"point": "saddle 2", "what": "Between the two ends of its descents, Si2–C5 breaks, H20 moves from O11 to O12, H23 moves from O12 to O13 and H25 moves from O13 to C5.", "unstable_mode_per_cm": "893i", "that_mode_mostly_changes": ["O13–H25", "C5–H25"], "free_energy_at_25_C_kJ_per_mol": {"ωB97M-V": 121.4, "PBE0-D3(BJ)": 116.1, "r²SCAN-D4": 99.1, "LC-ωPBE-D3(BJ)": 119.9, "ωB97M-V in C-PCM": 128.1}, "energy_without_thermal_terms_by_ωB97M-V_kJ_per_mol": 84.5, "centre": "Si2", "centre's_charge": 1.95, "centre's_neighbours": [{"atoms": "Si2–C5", "group": "CH(C)(C), which leaves", "length_ang": 1.965, "bond_order": 0.55, "charge": -0.54}, {"atoms": "Si2–F1", "group": "F", "length_ang": 1.646, "bond_order": 0.6, "charge": -0.6, "hydrogen_bonds_accepted": 0, "angle_from_the_leaving_atom": 116}, {"atoms": "Si2–F3", "group": "F", "length_ang": 1.696, "bond_order": 0.5, "charge": -0.65, "hydrogen_bonds_accepted": 0, "angle_from_the_leaving_atom": 90}, {"atoms": "Si2–F4", "group": "F", "length_ang": 1.703, "bond_order": 0.51, "charge": -0.64, "hydrogen_bonds_accepted": 0, "angle_from_the_leaving_atom": 90}, {"atoms": "Si2–O11", "group": "OH", "length_ang": 1.665, "bond_order": 0.73, "charge": -0.89, "hydrogen_bonds_accepted": 1, "angle_from_the_leaving_atom": 124}], "other_changing_bonds": [{"atoms": "C5–H25", "length_ang": 1.285, "bond_order": 0.48}, {"atoms": "O13–H25", "length_ang": 1.398, "bond_order": 0.28}]}, {"point": "the products' complex", "molecules": "C₆H₆ + SiHOF₃ + 3 H₂O", "free_energy_at_25_C_kJ_per_mol": {"ωB97M-V": -74.1, "PBE0-D3(BJ)": -69.8, "r²SCAN-D4": -81.5, "LC-ωPBE-D3(BJ)": -71.7, "ωB97M-V in C-PCM": -68.7}, "energy_without_thermal_terms_by_ωB97M-V_kJ_per_mol": -120.2, "centre": "Si2", "centre's_charge": 2.13, "centre's_neighbours": [{"atoms": "Si2–C5", "group": "CH(C)(C), which leaves", "length_ang": 3.883, "bond_order": 0, "charge": -0.18}, {"atoms": "Si2–F1", "group": "F", "length_ang": 1.588, "bond_order": 0.66, "charge": -0.57, "hydrogen_bonds_accepted": 0}, {"atoms": "Si2–F3", "group": "F", "length_ang": 1.594, "bond_order": 0.65, "charge": -0.57, "hydrogen_bonds_accepted": 0}, {"atoms": "Si2–F4", "group": "F", "length_ang": 1.588, "bond_order": 0.66, "charge": -0.57, "hydrogen_bonds_accepted": 0}, {"atoms": "Si2–O11", "group": "OH", "length_ang": 1.58, "bond_order": 0.86, "charge": -0.93, "hydrogen_bonds_accepted": 1}]}], "barrier": {"at_25_C_kJ_per_mol": {"ωB97M-V": 121.4, "PBE0-D3(BJ)": 116.1, "r²SCAN-D4": 99.1, "LC-ωPBE-D3(BJ)": 119.9, "ωB97M-V in C-PCM": 128.1}, "range_over_the_methods_kJ_per_mol": 29.0, "that_range_as_percent_of_ωB97M-V's_barrier": 24, "by_ωB97M-V_it_runs": "from the separate reactants to saddle 2", "its_parts_by_ωB97M-V_kJ_per_mol": {"energy_in_a_vacuum": 134.7, "the_continuum": -50.2, "zero_point_energy": -7.6, "thermal_enthalpy": 0.1, "minus_T_times_entropy": 44.3}, "the_same_rise_by_the_structures'_B3LYP-D4_kJ_per_mol": 115.4}, "rates": [{"celsius": 25, "barrier_by_ωB97M-V_kJ_per_mol": 121.4, "log10_of_the_rate_per_second_in_pure_water": {"ωB97M-V": -8.5, "PBE0-D3(BJ)": -7.5, "r²SCAN-D4": -4.6, "LC-ωPBE-D3(BJ)": -8.2, "ωB97M-V in C-PCM": -9.7}}, {"celsius": 80, "barrier_by_ωB97M-V_kJ_per_mol": 130.4, "log10_of_the_rate_per_second_in_pure_water": {"ωB97M-V": -6.4, "PBE0-D3(BJ)": -5.6, "r²SCAN-D4": -3.1, "LC-ωPBE-D3(BJ)": -6.2, "ωB97M-V in C-PCM": -7.4}}, {"celsius": 160, "barrier_by_ωB97M-V_kJ_per_mol": 143.4, "log10_of_the_rate_per_second_in_pure_water": {"ωB97M-V": -4.3, "PBE0-D3(BJ)": -3.7, "r²SCAN-D4": -1.7, "LC-ωPBE-D3(BJ)": -4.2, "ωB97M-V in C-PCM": -5.2}}], "another_path": {"mechanism": "associative: the centre takes a new group, and the bond breaks afterwards", "points": ["the reactants' complex", "saddle 1", "intermediate 1", {"point": "saddle 3", "what": "Between the two ends of its descents, H21 moves from O12 to O11.", "unstable_mode_per_cm": "498i", "that_mode_mostly_changes": ["O12–H21", "O11–H21"], "free_energy_at_25_C_kJ_per_mol": {"ωB97M-V": 27.2, "PBE0-D3(BJ)": 24.5, "r²SCAN-D4": 18.5, "LC-ωPBE-D3(BJ)": 21.3, "ωB97M-V in C-PCM": 36.8}, "energy_without_thermal_terms_by_ωB97M-V_kJ_per_mol": -18.4, "centre": "Si2", "centre's_charge": 1.93, "centre's_neighbours": [{"atoms": "Si2–C5", "group": "C(C)(C), which leaves", "length_ang": 1.862, "bond_order": 0.72, "charge": -0.45}, {"atoms": "Si2–F1", "group": "F", "length_ang": 1.646, "bond_order": 0.6, "charge": -0.6, "hydrogen_bonds_accepted": 0, "angle_from_the_leaving_atom": 118}, {"atoms": "Si2–F3", "group": "F", "length_ang": 1.692, "bond_order": 0.54, "charge": -0.64, "hydrogen_bonds_accepted": 0, "angle_from_the_leaving_atom": 96}, {"atoms": "Si2–F4", "group": "F", "length_ang": 1.656, "bond_order": 0.57, "charge": -0.59, "hydrogen_bonds_accepted": 1, "angle_from_the_leaving_atom": 116}, {"atoms": "Si2–O12", "group": "OH", "length_ang": 1.82, "bond_order": 0.48, "charge": -0.8, "hydrogen_bonds_accepted": 1, "angle_from_the_leaving_atom": 96}], "other_changing_bonds": [{"atoms": "O11–H21", "length_ang": 1.177, "bond_order": 0.45}, {"atoms": "O12–H21", "length_ang": 1.243, "bond_order": 0.39}]}, {"point": "intermediate 2", "what": "an adduct", "molecules": "SiC₆H₆OF₃⁻ + H₃O⁺ + 2 H₂O", "free_energy_at_25_C_kJ_per_mol": {"ωB97M-V": 19.8, "PBE0-D3(BJ)": 19.5, "r²SCAN-D4": 13.6, "LC-ωPBE-D3(BJ)": 15.9, "ωB97M-V in C-PCM": 33.6}, "energy_without_thermal_terms_by_ωB97M-V_kJ_per_mol": -36.2, "centre": "Si2", "centre's_charge": 1.91, "centre's_neighbours": [{"atoms": "Si2–C5", "group": "C(C)(C), which leaves", "length_ang": 1.87, "bond_order": 0.72, "charge": -0.44}, {"atoms": "Si2–F1", "group": "F", "length_ang": 1.644, "bond_order": 0.6, "charge": -0.6, "hydrogen_bonds_accepted": 0, "angle_from_the_leaving_atom": 119}, {"atoms": "Si2–F3", "group": "F", "length_ang": 1.713, "bond_order": 0.5, "charge": -0.65, "hydrogen_bonds_accepted": 0, "angle_from_the_leaving_atom": 94}, {"atoms": "Si2–F4", "group": "F", "length_ang": 1.769, "bond_order": 0.43, "charge": -0.61, "hydrogen_bonds_accepted": 1, "angle_from_the_leaving_atom": 91}, {"atoms": "Si2–O11", "group": "OH", "length_ang": 1.683, "bond_order": 0.69, "charge": -0.88, "hydrogen_bonds_accepted": 1, "angle_from_the_leaving_atom": 121}], "imaginary_modes_counted_as_real_per_cm": ["16i"]}, {"point": "saddle 4", "what": "Between the two ends of its descents, Si2–C5 breaks, H25 moves from O13 to C5 and H26 moves from O14 to O13.", "unstable_mode_per_cm": "736i", "that_mode_mostly_changes": ["O13–H25", "C5–H25"], "free_energy_at_25_C_kJ_per_mol": {"ωB97M-V": 123.3, "PBE0-D3(BJ)": 116.3, "r²SCAN-D4": 100.4, "LC-ωPBE-D3(BJ)": 121.1, "ωB97M-V in C-PCM": 129.7}, "energy_without_thermal_terms_by_ωB97M-V_kJ_per_mol": 78.8, "centre": "Si2", "centre's_charge": 1.96, "centre's_neighbours": [{"atoms": "Si2–C5", "group": "CH(C)(C), which leaves", "length_ang": 1.966, "bond_order": 0.54, "charge": -0.54}, {"atoms": "Si2–F1", "group": "F", "length_ang": 1.701, "bond_order": 0.51, "charge": -0.65, "hydrogen_bonds_accepted": 0, "angle_from_the_leaving_atom": 90}, {"atoms": "Si2–F3", "group": "F", "length_ang": 1.687, "bond_order": 0.51, "charge": -0.64, "hydrogen_bonds_accepted": 0, "angle_from_the_leaving_atom": 91}, {"atoms": "Si2–F4", "group": "F", "length_ang": 1.643, "bond_order": 0.6, "charge": -0.6, "hydrogen_bonds_accepted": 0, "angle_from_the_leaving_atom": 116}, {"atoms": "Si2–O12", "group": "OH", "length_ang": 1.675, "bond_order": 0.7, "charge": -0.87, "hydrogen_bonds_accepted": 1, "angle_from_the_leaving_atom": 123}], "other_changing_bonds": [{"atoms": "C5–H25", "length_ang": 1.273, "bond_order": 0.5}, {"atoms": "O13–H25", "length_ang": 1.413, "bond_order": 0.26}]}, "the products' complex"], "barrier_at_25_C_kJ_per_mol": {"ωB97M-V": 123.3, "PBE0-D3(BJ)": 116.3, "r²SCAN-D4": 100.4, "LC-ωPBE-D3(BJ)": 121.1, "ωB97M-V in C-PCM": 129.7}}, "net_reaction": {"about": "That bond's reaction with the neutral reagent, between separate molecules in the continuum with no explicit water, each at 1 mol/L but for water, which is pure. Against eight measured equilibria, ωB97M-V's net reactions are 28 kJ/mol (109%) too favourable for the four in which HF replaces a borate's OH, and 6 (47%) off on average for the rest.", "smiles": "F[Si](F)(F)c1ccccc1 + O >> O[Si](F)(F)F + c1ccccc1", "free_energy_at_25_C_kJ_per_mol": {"ωB97M-V": -100.3, "PBE0-D3(BJ)": -93.8, "r²SCAN-D4": -103.0, "LC-ωPBE-D3(BJ)": -95.0, "CCSD(T)": -102.2, "ωB97M-V in C-PCM": -105.0}, "energy_without_thermal_terms_by_ωB97M-V_kJ_per_mol": -87.2}, "starts_in_the_search": 5949, "series": ["SiF₃ bound to an organic group, in which what changes is the group that leaves", "SiF₃–C₆H₅ with each etchant"], "structures_ang": {"the separate cluster": ["F 2.816 1.051 -1.560", "Si 1.429 1.642 -1.027", "F 0.762 2.333 -2.300", "F 1.844 2.816 -0.029", "C 0.343 0.411 -0.250", "C 0.464 0.122 1.125", "C -0.360 -0.838 1.716", "C -1.310 -1.516 0.944", "C -1.439 -1.237 -0.421", "C -0.618 -0.278 -1.019", "H 1.200 0.648 1.739", "H -0.262 -1.056 2.782", "H -1.954 -2.266 1.409", "H -2.183 -1.766 -1.022", "H -0.730 -0.066 -2.085"], "the reactants' complex": ["F -2.294 2.673 0.732", "Si -2.049 1.255 1.420", "F -1.109 1.444 2.692", "F -3.480 0.928 2.076", "C -1.541 -0.070 0.279", "C -1.975 -0.056 -1.061", "C -1.601 -1.082 -1.933", "C -0.791 -2.128 -1.477", "C -0.356 -2.151 -0.147", "C -0.728 -1.129 0.728", "O 0.618 2.141 0.448", "O 2.931 -0.871 -0.237", "O 2.150 0.506 2.013", "O 1.376 0.772 -1.807", "H -2.602 0.759 -1.432", "H -1.941 -1.063 -2.971", "H -0.497 -2.928 -2.161", "H 0.278 -2.967 0.208", "H -0.380 -1.159 1.763", "H 0.874 3.072 0.375", "H 0.848 1.733 -0.424", "H 0.613 0.248 -2.097", "H 2.712 -0.431 0.622", "H 3.882 -0.733 -0.358", "H 1.544 -0.034 2.542", "H 1.953 0.130 -1.323", "H 1.566 1.144 1.530"], "saddle 1": ["F -1.086 -0.637 -3.188", "Si -0.310 -1.473 -2.054", "F 0.773 -2.176 -3.070", "F -1.040 -2.836 -1.607", "C 0.801 -0.619 -0.862", "C 1.281 -1.298 0.274", "C 2.150 -0.662 1.166", "C 2.552 0.658 0.932", "C 2.084 1.341 -0.196", "C 1.212 0.708 -1.087", "O -0.637 1.471 2.096", "O -1.780 -0.988 1.761", "O -1.949 -0.565 -0.841", "O -1.704 2.202 -0.349", "H 0.975 -2.329 0.472", "H 2.513 -1.199 2.046", "H 3.232 1.154 1.629", "H 2.395 2.372 -0.381", "H 0.852 1.257 -1.960", "H 0.316 1.372 1.945", "H -0.987 1.828 1.243", "H -1.133 -1.684 1.958", "H -1.320 -0.137 1.983", "H -1.914 -0.801 0.137", "H -2.838 -0.810 -1.146", "H -1.847 1.274 -0.637", "H -2.593 2.578 -0.261"], "intermediate 1": ["F 0.073 0.910 3.329", "Si 0.634 -0.303 2.395", "F 0.555 -1.873 2.834", "F 2.164 -0.160 3.071", "C 1.098 0.092 0.644", "C 1.010 1.409 0.156", "C 1.322 1.700 -1.176", "C 1.728 0.678 -2.042", "C 1.829 -0.636 -1.567", "C 1.516 -0.925 -0.235", "O -1.664 -2.236 -0.020", "O -1.683 -0.025 -1.699", "O -2.376 1.385 0.593", "O -1.210 -0.547 1.942", "H 0.688 2.219 0.815", "H 1.246 2.728 -1.541", "H 1.971 0.904 -3.083", "H 2.150 -1.437 -2.237", "H 1.595 -1.957 0.116", "H -1.659 -1.543 -0.722", "H -0.891 -2.791 -0.208", "H -0.790 0.213 -2.002", "H -2.236 -0.005 -2.496", "H -1.884 2.220 0.628", "H -2.164 1.001 -0.290", "H -1.369 -1.281 1.267", "H -1.654 0.260 1.529"], "saddle 2": ["F -0.610 -0.057 2.963", "Si -0.056 -0.448 1.462", "F -1.421 -1.428 1.233", "F 1.293 0.558 1.724", "C -0.653 0.719 -0.002", "C -2.036 1.079 0.070", "C -2.484 2.331 -0.333", "C -1.568 3.262 -0.839", "C -0.204 2.945 -0.948", "C 0.245 1.703 -0.529", "O 0.919 -1.783 1.259", "O 0.397 -3.441 -0.788", "O -0.579 -1.221 -1.841", "O 3.641 -1.568 1.475", "H -2.752 0.345 0.442", "H -3.543 2.587 -0.265", "H -1.920 4.245 -1.164", "H 0.495 3.676 -1.361", "H 1.303 1.452 -0.625", "H 0.590 -2.960 0.059", "H 0.057 -0.898 -2.502", "H -0.288 -4.091 -0.569", "H -0.223 -2.107 -1.521", "H 4.081 -2.255 0.950", "H -0.570 -0.278 -0.809", "H 1.893 -1.635 1.330", "H 3.991 -0.734 1.127"], "the products' complex": ["F -2.458 1.322 1.398", "Si -2.358 -0.239 1.127", "F -3.609 -0.866 1.890", "F -2.643 -0.488 -0.414", "C 0.861 0.574 -0.886", "C 0.585 -0.105 -2.079", "C -0.385 0.389 -2.959", "C -1.080 1.563 -2.645", "C -0.807 2.240 -1.451", "C 0.164 1.746 -0.572", "O -0.982 -0.826 1.637", "O 0.463 -2.588 0.570", "O 2.771 -1.618 1.581", "O 1.312 0.426 2.716", "H 1.129 -1.022 -2.322", "H -0.600 -0.141 -3.890", "H -1.838 1.950 -3.331", "H -1.353 3.154 -1.203", "H 0.377 2.273 0.361", "H -0.425 -1.569 1.163", "H 2.349 -0.837 2.018", "H 0.456 -2.481 -0.394", "H 1.369 -2.292 0.861", "H 3.363 -1.242 0.912", "H 1.617 0.188 -0.201", "H 1.286 0.399 3.684", "H 0.438 0.091 2.428"], "saddle 3": ["F -0.696 3.485 0.838", "Si 0.322 2.216 0.585", "F 1.108 2.591 2.035", "F 1.791 2.279 -0.174", "C -0.250 0.520 1.101", "C 0.676 -0.442 1.546", "C 0.263 -1.728 1.911", "C -1.093 -2.068 1.859", "C -2.031 -1.121 1.429", "C -1.609 0.157 1.042", "O 0.277 0.258 -2.482", "O -0.370 2.132 -1.096", "O -1.068 -1.887 -1.695", "O 2.805 0.091 -1.676", "H 1.739 -0.192 1.605", "H 1.000 -2.464 2.242", "H -1.420 -3.069 2.152", "H -3.092 -1.379 1.390", "H -2.355 0.875 0.692", "H 1.246 0.116 -2.266", "H -0.065 1.165 -1.815", "H -0.213 -0.564 -2.180", "H -1.326 2.285 -1.157", "H -1.353 -1.760 -0.773", "H -0.514 -2.683 -1.675", "H 3.481 0.311 -2.336", "H 2.744 0.877 -1.102"], "intermediate 2": ["F -2.605 -2.614 -0.041", "Si -1.847 -1.280 0.548", "F -1.842 -1.988 2.107", "F -2.014 -0.593 -1.074", "C 0.017 -1.164 0.446", "C 0.741 -0.494 1.452", "C 2.131 -0.363 1.377", "C 2.830 -0.924 0.301", "C 2.129 -1.605 -0.702", "C 0.735 -1.712 -0.633", "O -2.756 0.022 1.106", "O -0.912 1.670 -1.597", "O 1.647 1.653 -1.574", "O -1.814 2.541 0.603", "H 0.214 -0.058 2.305", "H 2.673 0.173 2.161", "H 3.918 -0.831 0.243", "H 2.669 -2.047 -1.543", "H 0.205 -2.232 -1.435", "H -2.236 1.682 0.860", "H -2.963 -0.039 2.052", "H -2.542 3.176 0.513", "H 2.012 1.673 -2.474", "H -1.274 0.740 -1.505", "H 2.006 0.839 -1.175", "H -1.237 2.144 -0.732", "H 0.116 1.629 -1.588"], "saddle 4": ["F 1.253 1.884 1.638", "Si -0.247 1.084 1.602", "F -1.746 0.311 1.592", "F -0.219 0.997 3.242", "C 0.571 -0.421 0.638", "C 1.845 -0.822 1.150", "C 2.236 -2.156 1.159", "C 1.375 -3.132 0.640", "C 0.125 -2.780 0.107", "C -0.272 -1.453 0.113", "O -2.903 1.989 -1.050", "O -0.960 2.391 0.833", "O 1.003 1.188 -1.464", "O -1.221 0.842 -2.843", "H 2.524 -0.060 1.535", "H 3.210 -2.442 1.561", "H 1.685 -4.180 0.642", "H -0.527 -3.550 -0.311", "H -1.238 -1.177 -0.314", "H -1.898 1.239 -2.234", "H -3.240 2.852 -1.337", "H -0.351 3.113 0.619", "H -2.247 2.190 -0.339", "H 1.742 0.755 -1.924", "H 0.758 0.399 -0.317", "H 0.190 1.039 -2.041", "H -1.448 -0.099 -2.899"]}, "run_times": ["search by a learned potential (OrbMol-v2) plus a model of solvation (27 atoms): 788 s on 32 vCPUs (AMD EPYC).", "convergence of saddles, with the descents to their ends, by B3LYP-D4 in C-PCM water, in PySCF, 4 runs (27 atoms): 659 to 877 s each on 8 vCPUs (AMD EPYC, Intel Xeon).", "relaxation of the lowest candidates by B3LYP-D4 in C-PCM water, in PySCF, 5 runs (27 atoms): 259 to 891 s each on 8 vCPUs (AMD EPYC, Intel Xeon).", "vibrations by B3LYP-D4 in C-PCM water, in PySCF, 10 runs (15 to 27 atoms): 190 to 1,249 s each on 16 vCPUs (AMD EPYC, Intel Xeon).", "def2-TZVPD single points in PySCF, in four functionals in SMD water, and in ωB97M-V also in C-PCM and a vacuum, 9 runs (27 atoms): 502 to 1,122 s each on 8 vCPUs (AMD EPYC).", "search by a learned potential (OrbMol-v2) plus a model of solvation, 4 runs (12 to 15 atoms): 26 to 287 s each on 16 vCPUs (AMD EPYC).", "relaxation of the lowest candidates by B3LYP-D4 in C-PCM water, in PySCF, 5 runs (3 to 15 atoms): 16 to 133 s each on 4 vCPUs (AMD EPYC).", "vibrations by B3LYP-D4 in C-PCM water, in PySCF, 4 runs (3 to 12 atoms): 7 to 235 s each on 4 vCPUs (AMD EPYC, Intel Xeon).", "search by a learned potential (OrbMol-v2) plus a model of solvation, 2 runs (3 to 6 atoms): 10 to 93 s each on 4 vCPUs (AMD EPYC).", "def2-TZVPD single points in PySCF, in four functionals in SMD water, and in ωB97M-V also in C-PCM and a vacuum, 5 runs (3 to 15 atoms): 18 to 288 s each on 4 vCPUs (AMD EPYC)."]}